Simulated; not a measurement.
{"material": "5 layers of MoSe₂, stacked as AbA BcB CaC AbA BcB", "series": ["5 layers of MoSe₂: the stacking changes", "MoSe₂ in rhombohedral (ABC) stacking: the number of layers changes"], "method": "Plane-wave PAW DFT in VASP, with static nuclei and a dipole correction, for a free-standing stack. It's relaxed in r²SCAN+rVV10 at 380 eV and 12×12 k-points, and again in each of rev-vdW-DF2, optB86b-vdW and LDA, on that method's own lattice. The lattice is the lone layer's. HSE06-D3(BJ) gives single points on the r²SCAN+rVV10 structures, at 350 eV and 6×6 k-points. Levels are generalised Kohn–Sham ones, on the mesh and the lines of symmetry, or for HSE06 on its mesh and at the main method's edges and valleys. Spin–orbit coupling is left out unless it's named, and starts with spin were tried in r²SCAN+rVV10. Each layer's type of structure is assumed, and it may never have been made in that form. The stacking is chosen, and keeps its threefold symmetry. It needn't be the lowest. The FFT grids are set by hand, so that compared runs share them, and VASP warns wherever one is under its accurate size.", "definitions": "A stacking's letters are its planes' sites from the bottom, with capitals for the anions and a space between layers. Two layers are parallel if the sites run the same way from the first plane of each to its second. The binding energy is against the layers alone on the same lattice, per area of one interface, and a spacing is between the facing planes of atoms. The potential's step is the electrostatic potential in the vacuum above less that below, and so is positive where the dipole points up. An electron's vacuum level is that much higher below than above. The polarisation is the dipole per area, which is ε₀ times the step. The moved electrons are those that cross the middle of a gap as the layers are put together.", "known_errors": ["Against measurements, r²SCAN+rVV10's mean absolute error, as a share of their mean, is 16% for the steps of BN's and four dichalcogenides' parallel stacks of 2 to 6 layers (chiefly Wang et al., arXiv:2108.07659, and Cao et al., arXiv:2407.20303; 14 values, mostly too low; 18% in changes between like cases, with 13 of 16 the right way; mark met); 0.3% for hexagonal layers' lattice constants, against their bulk crystals' (11 values, mostly too high; 2.2% in changes between like cases, with 53 of 53 the right way; mark met); 1.6% for the distances between layers' middles, against their bulk crystals' (13 values, mostly too high; 3.4% in changes between like cases, with 67 of 67 the right way; mark met). The marks are our own, and were set beforehand.", "r²SCAN+rVV10's steps are 10% off measured ones in bilayers and 20% in thicker stacks, for BN and dichalcogenides. It puts MoS₂'s above those of WS₂, MoSe₂ and WSe₂, where the one study of all four puts it lowest.", "The LDA has no long-range dispersion. Its binding energies in an early sample of bilayers differ from r²SCAN+rVV10's by 34% (144 cases, mostly below, and 50% at worst).", "Band edges and gaps weren't checked against measurements. These methods' gaps, HSE06's included, are usually under a free layer's quasiparticle gap."], "layers": [{"layer": "MoSe₂", "structure": "trigonal prismatic (H)", "r²SCAN+rVV10": {"own_lattice_constant_A": 3.302, "strain_percent": 0.0, "size_of_its_own_step_V": 0.0}}], "each_layer_against_the_one_below": ["parallel", "parallel", "parallel", "parallel"], "lattice_constant_A": {"r²SCAN+rVV10": 3.302, "rev-vdW-DF2": 3.294, "optB86b-vdW": 3.291, "LDA": 3.244}, "binding_energy_meV_per_A2": {"r²SCAN+rVV10": 21.74, "LDA": 12.87}, "spacings_from_the_bottom_A": {"r²SCAN+rVV10": [3.25, 3.244, 3.244, 3.25], "rev-vdW-DF2": [3.154, 3.155, 3.155, 3.154], "optB86b-vdW": [3.168, 3.168, 3.168, 3.168], "LDA": [3.039, 3.047, 3.046, 3.039]}, "potential's_step_mV": {"r²SCAN+rVV10": -197.7, "rev-vdW-DF2": -218.7, "optB86b-vdW": -209.9, "LDA": -276.2, "HSE06-D3(BJ)": -190.9}, "methods_agree_on_its_sign": "yes", "polarisation_pC_per_m": {"r²SCAN+rVV10": -1.75, "rev-vdW-DF2": -1.936, "optB86b-vdW": -1.858, "LDA": -2.446, "HSE06-D3(BJ)": -1.69}, "rise_of_the_mean_potential_at_the_atoms_from_each_layer_to_the_next_mV": {"r²SCAN+rVV10": [-40.5, -49.5, -49.9, -55.7], "rev-vdW-DF2": [-43.3, -54.6, -54.8, -63.3], "rev-vdW-DF2 with spin–orbit coupling": [-43.5, -54.6, -54.8, -63.2], "optB86b-vdW": [-42.1, -52.4, -52.6, -60.1], "LDA": [-53.7, -68.7, -68.5, -81.3], "HSE06": [-38.7, -47.9, -48.1, -54.5]}, "electrons_moved_up_across_each_gap_1e12_per_cm2": {"r²SCAN+rVV10": [1.42, 1.51, 1.51, 1.57]}, "gap_eV": {"r²SCAN+rVV10": 1.058, "rev-vdW-DF2": 0.864, "rev-vdW-DF2 with spin–orbit coupling": 0.841, "optB86b-vdW": 0.893, "LDA": 0.754, "HSE06": 1.478}, "valence_and_conduction_edges_against_the_vacuum_above_eV": {"r²SCAN+rVV10": [-5.304, -4.245], "rev-vdW-DF2": [-5.304, -4.44], "rev-vdW-DF2 with spin–orbit coupling": [-5.288, -4.446], "optB86b-vdW": [-5.267, -4.374], "LDA": [-5.272, -4.518], "HSE06": [-5.5, -4.022]}, "their_places": {"r²SCAN+rVV10": ["Γ, with 1%, 7%, 28%, 47% and 17% on the layers from the bottom", "0.56 of the way from Γ to K, with 25%, 40%, 25%, 9% and 2% on the layers from the bottom"], "rev-vdW-DF2 with spin–orbit coupling": ["Γ, with 0%, 5%, 25%, 50% and 20% on the layers from the bottom", "0.56 of the way from Γ to K, with 27%, 40%, 24%, 8% and 2% on the layers from the bottom"], "HSE06": ["Γ, with 1%, 8%, 30%, 46% and 16% on the layers from the bottom", "0.56 of the way from Γ to K, with 24%, 39%, 26%, 10% and 2% on the layers from the bottom"]}, "r²SCAN+rVV10_structure": {"cell_A": [[2.8598, -1.6511, 0.0], [2.8598, 1.6511, 0.0], [0.0, 0.0, 44.0]], "fractional_positions": {"Se": "0.0000 0.0000 0.1636; 0.0000 0.0000 0.2391; 0.3333 0.3333 0.3130; 0.3333 0.3333 0.3885; 0.6667 0.6667 0.4622; 0.6667 0.6667 0.5378; 0.0000 0.0000 0.6115; 0.0000 0.0000 0.6870; 0.3333 0.3333 0.7609; 0.3333 0.3333 0.8364", "Mo": "0.3333 0.3333 0.2014; 0.6667 0.6667 0.3507; 0.0000 0.0000 0.5000; 0.3333 0.3333 0.6492; 0.6667 0.6667 0.7986"}}, "run_times": ["r²SCAN+rVV10 relaxation in VASP, 3 runs (3 atoms): 43 to 157 s each on 8 vCPUs (AMD EPYC).", "r²SCAN+rVV10 relaxation in VASP (15 atoms): 993 s on 16 vCPUs (AMD EPYC).", "r²SCAN+rVV10 single point and bands in VASP (15 atoms): 223 s on 32 vCPUs (AMD EPYC).", "rev-vdW-DF2 relaxation in VASP, 2 runs (3 atoms): 66 to 89 s each on 8 vCPUs (AMD EPYC).", "rev-vdW-DF2 relaxation in VASP (15 atoms): 385 s on 16 vCPUs (AMD EPYC).", "rev-vdW-DF2 single point and bands in VASP (15 atoms): 226 s on 16 vCPUs (AMD EPYC).", "rev-vdW-DF2 single point and bands with spin–orbit coupling in VASP (15 atoms): 1,045 s on 32 vCPUs (AMD EPYC).", "optB86b-vdW relaxation in VASP, 2 runs (3 atoms): 65 to 77 s each on 8 vCPUs (AMD EPYC).", "optB86b-vdW relaxation in VASP (15 atoms): 532 s on 16 vCPUs (AMD EPYC).", "optB86b-vdW single point and bands in VASP (15 atoms): 199 s on 16 vCPUs (AMD EPYC).", "LDA relaxation in VASP, 2 runs (3 atoms): 22 to 33 s each on 8 vCPUs (AMD EPYC, Intel Xeon).", "LDA relaxation in VASP (15 atoms): 469 s on 16 vCPUs (AMD EPYC).", "LDA single point and bands in VASP (15 atoms): 238 s on 16 vCPUs (AMD EPYC).", "r²SCAN+rVV10 single points with spin in VASP (15 atoms): 1,230 s on 16 vCPUs (AMD EPYC).", "r²SCAN+rVV10 single points of the layers, together and alone, in VASP (15 atoms): 1,244 s on 16 vCPUs (Intel Xeon).", "HSE06-D3(BJ) single point in VASP (15 atoms): 1,368 s on 32 vCPUs (AMD EPYC)."]}